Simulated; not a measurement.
{"formula": "Sr3La2YTe6", "space_group": "C2/m", "property": "relaxed structure and formation energy", "method": {"name": "r²SCAN+rVV10", "program": "dft"}, "notes": ["A learned potential took the relaxation's first steps, and DFT finished it. No distortion of lower symmetry was looked for, except any that an order of spins or orbitals brings, so the crystal may be unstable against one.", "The values with spin–orbit coupling rest on a further run, with no atom moved. All the others leave it out.", "The hull is built from a list of measured and predicted phases of these elements, in the same method. Most of those were relaxed by a learned potential and then loosely by DFT, which in a few left the potential's cell as it was.", "In our tests the cohesive energies of 22 transition metals missed by 0.4 eV per atom on average, and a compound carries its elements' errors in proportion.", "The states at the Fermi level are averaged over about 0.1 eV.", "A label such as Sr1 counts that element's sites, in the structure's order.", "Our list of phases has no other structure of this formula, so none was compared."], "structure": {"cell": {"a": 20.083, "b": 4.556, "c": 9.244, "beta": 104.49}, "sites": [["Sr", "2a", 0, 0, 0], ["Sr", "4i", 0.3311, 0, 0.665], ["La", "4i", 0.3327, 0, 0.1641], ["Y", "2c", 0, 0, 0.5], ["Te", "4i", 0.1607, 0, 0.5826], ["Te", "4i", 0.1664, 0, 0.0836], ["Te", "4i", 0.5002, 0, 0.2647]], "relaxed_in": "r²SCAN+rVV10", "before_relaxation": {"source": "a calculated one from the Alexandria database", "space_group": "C2/m", "cell": {"a": 20.228, "b": 4.573, "c": 9.305, "beta": 104.62}, "sites": [["Sr", "2a", 0, 0, 0], ["Sr", "4i", 0.3311, 0, 0.6658], ["La", "4i", 0.3329, 0, 0.1654], ["Y", "2c", 0, 0, 0.5], ["Te", "4i", 0.1606, 0, 0.5826], ["Te", "4i", 0.1669, 0, 0.0818], ["Te", "4i", 0.4999, 0, 0.2648]]}}, "values": {"formation_energy_eV_per_atom": -1.853, "energy_above_hull_meV_per_atom": 44, "cohesive_energy_eV_per_atom": 4.66, "band_gap_eV": 0.0, "states_at_fermi_level_per_eV_per_atom": 0.45, "unenhanced_sommerfeld_coefficient_mJ_per_K2_per_mol_of_atoms": 1.06, "density_g_per_cm3": 5.66, "volume_Å3_per_atom": 34.12, "magnetic_order": "none", "formation_energy_with_spin_orbit_eV_per_atom": -1.845, "band_gap_with_spin_orbit_eV": 0.0, "states_at_fermi_level_with_spin_orbit_per_eV_per_atom": 0.45, "dimensions_of_bonding": 3, "is_polar": false, "nearest_neighbours_Å": {"Y–Te": 3.12, "La–Te": 3.23, "Sr–Te": 3.24}, "neighbours": {"Sr1": "6 Te (2 at 3.24 and 4 at 3.34 Å) [SrTe₆ octahedron, angles 86 to 94°]", "Sr2": "6 Te at 3.25 to 3.32 Å [SrTe₆ octahedron, angles 85 to 94°]", "La": "6 Te (3 at 3.23, 2 at 3.25 and 1 at 3.26 Å) [LaTe₆ octahedron]", "Y": "6 Te (2 at 3.12 and 4 at 3.15 Å) [YTe₆ octahedron]", "Te1": "1 Y at 3.12 Å, 2 La at 3.25 Å and 3 Sr (2 at 3.26 and 1 at 3.32 Å)", "Te2": "3 La at 3.23 Å and 3 Sr (1 at 3.24 and 2 at 3.25 Å)", "Te3": "2 Y at 3.15 Å, 1 La at 3.26 Å and 3 Sr (1 at 3.29 and 2 at 3.34 Å)"}, "lowest_mixture_of_other_formulas": [{"formula": "SrTe", "space_group": "Fm-3m", "share_of_atoms": 0.5, "formation_energy_eV_per_atom": -2.04, "structure_is_from": "the Materials Project"}, {"formula": "LaTe", "space_group": "Fm-3m", "share_of_atoms": 0.333, "formation_energy_eV_per_atom": -1.842, "structure_is_from": "the Materials Project"}, {"formula": "YTe", "space_group": "P6_3/mmc", "share_of_atoms": 0.167, "formation_energy_eV_per_atom": -1.578, "structure_is_by_analogy": true}], "energy_above_that_mixture_meV_per_atom": 44}, "notes_on_the_results": {"notes": ["Through its 6 Te, Sr1 shares edges with 6 Sr, 4 La and 2 Y, and corners with 2 La and 4 Y. Through its 6 Te, Sr2 shares edges with 6 Sr, 4 La and 2 Y, and corners with 5 La and 1 Y. Through its 6 Te, La shares edges with 6 Sr, 4 La and 2 Y, and corners with 6 Sr. Through its 6 Te, Y shares edges with 6 Sr, 4 La and 2 Y, and corners with 6 Sr.", "The formation energy is relative to fcc Sr (ferromagnetic in r²SCAN+rVV10, unlike the real metal; the moments lower that metal by about 8 meV per Sr atom), double hcp La, hcp Y (ferromagnetic in r²SCAN+rVV10, unlike the real metal; the moments lower that metal by about 40 meV per Y atom) and trigonal Te.", "The YTe in the mixture lies 35 meV per atom below a measured form, which is in space group Fm-3m (COD 9008769).", "No lower state came from starting with parallel or opposed spins. The first, coarse run had moments, which died in the relaxation."], "on_the_method": {"known_error": "On compounds with a large volume per atom in our tests, it missed measured formation enthalpies by 0.06 eV per atom and volumes by 1.7% on average. Its competing phases and elements may have used any of our builds. Put on one zero, their energies agreed within 0.13 meV per atom in nine of ten, but about one magnetic run in fifty ended in another state."}}, "run_times": {"relaxation_and_ground_state": ["The learned potential PET-MAD, first guess at the structure, which DFT may not use (12 atoms): 12 s on 4 vCPUs (Intel Xeon).", "r²SCAN+rVV10 single point (12 atoms, 24 k-points, spin-polarised): 62 s on 4 vCPUs (Intel Xeon).", "r²SCAN+rVV10 single point, 12 runs: from 13 s (12 atoms, 96 k-points, light settings) to 92 s (24 atoms, 60 k-points, spin-polarised, light settings) on 16 vCPUs (Intel Xeon), summing to 7.1 min.", "r²SCAN+rVV10 relaxation, 2 runs (12 atoms, 96 k-points, spin-polarised, 5 steps): 41 to 75 s each on 16 vCPUs (Intel Xeon).", "r²SCAN+rVV10 single point with band energies (12 atoms, 135 k-points, bands at 178 k-points): 30 s on 16 vCPUs (Intel Xeon).", "r²SCAN+rVV10 single point with density of states (12 atoms, 80 k-points, 640-point k-mesh for the density of states): 30 s on 16 vCPUs (Intel Xeon).", "r²SCAN+rVV10+SOC single point with density of states (12 atoms, 80 k-points, 640-point k-mesh for the density of states): 2.8 min on 16 vCPUs (Intel Xeon).", "Together these used 3.5 vCPU-hours."]}}